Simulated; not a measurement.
{"formula": "Al6Ge5", "space_group": "R-3c", "property": "point defect", "of": {"defect": "N on Ge's site", "site": ["Ge", "12c", 0, 0, 0.1435]}, "method": {"name": "r²SCAN supercell at one k-point, searched from several starting structures in PBEsol, corrected for its size, and set against HSE06's band edges", "program": "VASP 6.6.1, with our DFT code for the band edges and the permittivity, and pydefect 0.10.1 for the correction", "known_error": "Twenty donors' levels were 0.15 eV from measured ones on average, but the seven deeper than 0.1 eV were 0.4 off and the worst 1.4; formation energies were 0.5 eV off for Schottky and Frenkel pairs, nearly all in halides, and a like calculation of neutral oxygen vacancies was 0.8 eV off."}, "notes": ["N₂ is taken as no richer than at 1000 K and 1 bar, and all else is at 0 K.", "Only the nearest neighbours are listed, so longer bonds may be left out."], "caution": "Some of these results are doubtful; see the notes after them.", "values": {"host_band_gap_eV": 0.83, "stable_charges": [1, 0, -2, -3], "further_charges_may_be_stable": true, "transition_levels": [{"charges": "+1/0", "above_valence_band_eV": 0.44, "below_conduction_band_eV": 0.39}, {"charges": "0/-2", "above_valence_band_eV": 0.53, "below_conduction_band_eV": 0.3}, {"charges": "-2/-3", "above_valence_band_eV": 0.66, "below_conduction_band_eV": 0.16}], "formation_energy_with_fermi_level_at_valence_band_top_eV": {"+1": 2.98, "0": 3.42, "-1": 3.96, "-2": 4.47, "-3": 5.13}, "formation_energy_with_fermi_level_in_mid_gap_eV": 3.39, "growth_for_these_energies": {"favours_the_defect": "most", "chemical_potentials_from_elements_at_0_K_eV": {"N": -3.26, "Ge": 0.0}, "in_equilibrium_with": ["the phases into which the crystal would decompose, in its place", "elemental Al", "solid AlN from the Materials Project"]}, "unpaired_electrons": {"+1": 0, "0": 1, "-2": 1, "-3": 0}, "capture_of_a_carrier": {"charge_before": 0, "captures": "hole", "zero_phonon_line_eV": 0.44, "relaxation_energy_eV": 0.07, "mean_phonon_energy_meV": null, "huang_rhys_factor": null, "classical_barrier_to_nonradiative_capture_eV": null, "emission_peak_if_radiative_eV": 0.38, "emission_width_at_300_K_eV": 0.14}}, "structure": {"cell": {"a": 11.456, "c": 11.665}, "sites": [["Al", "36f", 0.0763, 0.2388, 0.4091], ["Ge", "12c", 0, 0, 0.1435], ["Ge", "18e", 0.3498, 0, 0.25]], "relaxed_in": "r²SCAN", "starting_structure": "a calculated one from the Materials Project"}, "ground_state": {"method": "r²SCAN", "program": "our DFT code", "energy_above_hull_meV_per_atom": 47, "magnetic_order": "none"}, "notes_on_the_results": {"notes": ["Charges from +1 to −3 were calculated, in a supercell of 66 atoms whose images lie 11.5 Å apart. There, at one mean-value k-point, away from Γ, VASP relaxed 20 defect structures with PBEsol, and then, with r²SCAN, the best at each charge that the defect held. A relaxation stops, often at its first step in the second functional, once it is predicted to gain under 4 meV more in the first or 8 meV in the second, and that gain is counted. One that runs out of steps may have up to 50 meV left. The size correction (after Kumagai and Oba) uses a static permittivity of 32 to 49 by axis. Of two sites it is on the one that is lowest at a charge of +1, by 0.23 eV in PBEsol. Its other charges were started only there, and on another site its levels may differ.", "Aligned by the mean electrostatic potential, HSE06's valence-band top lies 0.13 eV below r²SCAN's, and its conduction-band bottom 0.03 eV above r²SCAN's, whose gap is 0.67 eV with the supercell's settings. Unless it is said below, a deep level stays put while those edges move, so its depth changes by that edge's shift.", "The level (0/−2) takes more than one electron at once, but there the charge −1 lies 0.01 eV higher, so near that a negative U isn't shown.", "At a charge of +1, it has 3 Al at 1.98 Å and 1 Ge at 2.15 Å, where Ge had 1 Ge at 2.48 Å and 3 Al at 2.50 Å. At a charge of 0, with one unpaired electron and 43% of the atoms' spin on one N, three Al and two Ge, it has 3 Al at 1.97 Å and 1 Ge at 2.12 Å, where Ge had 1 Ge at 2.48 Å and 3 Al at 2.50 Å. At a charge of −2, with one unpaired electron, it has 4 Al at 1.88 to 1.99 Å, where Ge had 1 Ge at 2.48 Å and 3 Al at 2.50 Å (of which 1 Ge is now 3.42 Å away), and lies 1.0 Å off the site, and 2 Al atoms have moved 1.3 to 1.6 Å towards the defect's site. At a charge of −3, it has 4 Al at 1.87 to 1.96 Å, where Ge had 1 Ge at 2.48 Å and 3 Al at 2.50 Å (of which 1 Ge is now 3.44 Å away), and lies 1.0 Å off the site, and 2 Al atoms have moved 1.3 to 1.6 Å towards the defect's site.", "These energies put the crystal 47 meV per atom above its competing phases of other formulas, so it is taken as level with them, which narrows the chemical potentials' range or fixes them.", "At a charge of 0 the defect can capture a hole from the valence-band top, which frees 0.44 eV. The atoms then move, by 1.2 amu^½ Å in mass-weighted distance, and give 0.07 eV to phonons, so the emission peaks at 0.38 eV. They relax too little within the cell for the phonons' energy to be told from noise, but by a classical estimate the band is 0.14 eV wide at half its height at 300 K. As it came, that energy is 33 meV, for a Huang–Rhys factor of 2.0, which is only for information. The two states' parabolas cross 0.54 eV up, which is the classical barrier to capture without light. Any error in HSE06's gap passes into these energies. With so little relaxation the barrier can't be told from noise either. In our tests in GaN, this method's emission peaks were 0.15 to 0.9 eV too low.", "That near the conduction-band bottom, and at so high a charge, (−2/−3) may not lie in the gap at all, given the error of the correction for the cell's size.", "The remaining notes are on the crystal's structure and ground state.", "At its size, the gap in r²SCAN is typically 20 to 40% too narrow, by our tests, and can be under half the real one."]}, "run_times": {"this_property": ["Our DFT code, r²SCAN single point (22 atoms, 3×3×3 k-mesh): 7 s on 4 vCPUs (AMD EPYC).", "Our DFT code, HSE06 single point with band energies (22 atoms, 54 k-points, bands at 6 k-points): 5.0 min on 16 vCPUs (AMD EPYC).", "Our DFT code, r²SCAN single point with band energies (22 atoms, 54 k-points, bands at 4 k-points): 11 s on 4 vCPUs (AMD EPYC).", "Our DFT code, r²SCAN DFPT Γ-point phonons, permittivity and Born charges with their ground state (22 atoms, 54 k-points, 250-point k-mesh for the density and further k-points of its own for the field's response): 2.5 min on 16 vCPUs (AMD EPYC).", "pydefect, finite-size charge corrections, 24 runs: 2 to 3 s each on 4 vCPUs, summing to 55 s.", "Its runs, timed or not, include those on the perfect crystal, and any on an element, but not those behind its hull of competing phases."]}}